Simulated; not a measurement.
{"series": "XPS shifts: split H₂ molecules in amorphous In–Zn oxide (In:Zn = 5:1)", "what_changes": "the site", "about": "These values are gathered from the members' own records, and the series may have further members that aren't given here. A pair of members is compared in the methods that have both. The methods disagree on it if two put it in opposite orders, each by more than any stated margin, and it's otherwise too close to tell if one is within that margin. Signs are counted likewise. A percentage is null where the mean size is within the margin. Agreement between methods doesn't show that they're right.", "quantities": [{"quantity": "the change from the perfect film in the mean initial-state shift of the O other than a hydroxyl's within 4 Å of the defect at charge 0, in eV", "methods_and_checks": ["Plane-wave PAW DFT in VASP 6.6.1, with the potentials In_d, Ga_d_GW, Zn, O and H, at 450 eV, in a periodic amorphous cell of about 72 metal atoms, made self-consistent at the one k-point (¼, ¼, ¼). Each run begins with a rough one in PBEsol, which in a charged cell gives a BRMIX warning, as it starts from neutral atoms. Every run is a single point at a structure that r²SCAN relaxed in our DFT code, in a cell that a learned potential had quenched. A defect's structure is a minimum from a search about one site. It needn't be the lowest there, nor its charge the stable one. The cell has one defect for about 100 O, and a uniform background cancels any charge. Its O are matched to the perfect film's by the least movement, which also names any vacant site, and a distance from the defect is from the nearest of that site and its H. r²SCAN and LAK are meta-GGAs, and HSE06 is a screened hybrid. A shift is a core electron's binding energy, as XPS sees it, less its element's mean in the perfect cell. An initial-state shift has no hole, and is that of the depth of r²SCAN's 1s level, for the metals too. A shift with the hole comes from the cost in total energy of taking an electron from one atom's O 1s, In 3d, Ga 2p or Zn 2p shell and out of the cell, while the valence electrons relax, without spin, and the atoms and the other core electrons are held. That cost less the 1s level's depth is set against its mean over eight O, or two atoms of that metal, drawn at random from the perfect cell, and the difference is added to the initial-state shift. A defect's cell is aligned with the perfect one on the levels of the half of the atoms that lie furthest from the defect. The atoms described are any hydroxyl's O, the nearest metal to any H on metal and, where electrons are trapped, the nearby metal or pair of metals whose spheres gain most s electrons in r²SCAN. Beside an H, those must also match the metals that hold the electrons in our DFT code. If that leaves no O or no metal, the most changed one is added, which is that within 4 Å whose 1s level the defect moves most, up or down. In, Ga and Zn count as bonded to O within 2.65, 2.35 and 2.5 Å, and to H within 2.45, 2.2 and 2.25, and H to O within 1.3. An initial-state shift can have the wrong sign beside a defect: in our first 450 or so defects, r²SCAN's hole added 0.4 to 1.0 eV at a hydroxyl, and took 0.3 to 1.0 eV from a metal with trapped electrons, 0.2 ± 0.1 from a hydride's metal and 0.1 ± 0.2 from an O beside a vacancy. Beside a charged defect that was alone, with no free carriers, the shifts would be roughly 0.2 eV higher for each positive charge and lower for each negative one, which can be 100% of them, and that isn't added. The few drawn atoms leave the zero of the shifts with a hole unsure by about 0.04 eV, or 8% of a shift of 0.5 eV. In five defects' cells, a cutoff of 600 eV or four k-points moved r²SCAN's shifts by at most 0.01 eV, or 2% of their mean size. Between gases, such shifts were within about 5% of those of PySCF with all electrons, though each metal had only two or three gases. No larger cell was tried, and no second code has repeated a film. Against hydroxyls' measured O 1s shifts in eight crystalline hydroxides and oxyhydroxides, r²SCAN's were 14% (0.16 eV) off on average, mostly too small, which passes our bar of 25%. LAK's and HSE06's were 12% off. In amorphous InGaZnO₄, ZnGa₂O₄ and ZnAl₂O₄, seven separations of O 1s from a metal's line, less the same in that metal's own oxide, were 92% (0.23 eV) off in r²SCAN, which misses that bar, though the sources themselves scatter by 0.1 to 0.3 eV. The shifts of metal–metal bonds in GaSe and InSe had the right sign and were 33% too small, but are too few for a test. No shift at a vacancy or a hydride was checked."], "members": [{"member": "cell 1, site 146", "r²SCAN": -0.04}, {"member": "cell 3, site 105", "r²SCAN": -0.04}]}, {"quantity": "the change from the perfect film in the number of the cell's O other than a hydroxyl's with an initial-state shift of over +0.8 eV at charge 0", "methods_and_checks": ["Plane-wave PAW DFT in VASP 6.6.1, with the potentials In_d, Ga_d_GW, Zn, O and H, at 450 eV, in a periodic amorphous cell of about 72 metal atoms, made self-consistent at the one k-point (¼, ¼, ¼). Each run begins with a rough one in PBEsol, which in a charged cell gives a BRMIX warning, as it starts from neutral atoms. Every run is a single point at a structure that r²SCAN relaxed in our DFT code, in a cell that a learned potential had quenched. A defect's structure is a minimum from a search about one site. It needn't be the lowest there, nor its charge the stable one. The cell has one defect for about 100 O, and a uniform background cancels any charge. Its O are matched to the perfect film's by the least movement, which also names any vacant site, and a distance from the defect is from the nearest of that site and its H. r²SCAN and LAK are meta-GGAs, and HSE06 is a screened hybrid. A shift is a core electron's binding energy, as XPS sees it, less its element's mean in the perfect cell. An initial-state shift has no hole, and is that of the depth of r²SCAN's 1s level, for the metals too. A shift with the hole comes from the cost in total energy of taking an electron from one atom's O 1s, In 3d, Ga 2p or Zn 2p shell and out of the cell, while the valence electrons relax, without spin, and the atoms and the other core electrons are held. That cost less the 1s level's depth is set against its mean over eight O, or two atoms of that metal, drawn at random from the perfect cell, and the difference is added to the initial-state shift. A defect's cell is aligned with the perfect one on the levels of the half of the atoms that lie furthest from the defect. The atoms described are any hydroxyl's O, the nearest metal to any H on metal and, where electrons are trapped, the nearby metal or pair of metals whose spheres gain most s electrons in r²SCAN. Beside an H, those must also match the metals that hold the electrons in our DFT code. If that leaves no O or no metal, the most changed one is added, which is that within 4 Å whose 1s level the defect moves most, up or down. In, Ga and Zn count as bonded to O within 2.65, 2.35 and 2.5 Å, and to H within 2.45, 2.2 and 2.25, and H to O within 1.3. An initial-state shift can have the wrong sign beside a defect: in our first 450 or so defects, r²SCAN's hole added 0.4 to 1.0 eV at a hydroxyl, and took 0.3 to 1.0 eV from a metal with trapped electrons, 0.2 ± 0.1 from a hydride's metal and 0.1 ± 0.2 from an O beside a vacancy. Beside a charged defect that was alone, with no free carriers, the shifts would be roughly 0.2 eV higher for each positive charge and lower for each negative one, which can be 100% of them, and that isn't added. The few drawn atoms leave the zero of the shifts with a hole unsure by about 0.04 eV, or 8% of a shift of 0.5 eV. In five defects' cells, a cutoff of 600 eV or four k-points moved r²SCAN's shifts by at most 0.01 eV, or 2% of their mean size. Between gases, such shifts were within about 5% of those of PySCF with all electrons, though each metal had only two or three gases. No larger cell was tried, and no second code has repeated a film. Against hydroxyls' measured O 1s shifts in eight crystalline hydroxides and oxyhydroxides, r²SCAN's were 14% (0.16 eV) off on average, mostly too small, which passes our bar of 25%. LAK's and HSE06's were 12% off. In amorphous InGaZnO₄, ZnGa₂O₄ and ZnAl₂O₄, seven separations of O 1s from a metal's line, less the same in that metal's own oxide, were 92% (0.23 eV) off in r²SCAN, which misses that bar, though the sources themselves scatter by 0.1 to 0.3 eV. The shifts of metal–metal bonds in GaSe and InSe had the right sign and were 33% too small, but are too few for a test. No shift at a vacancy or a hydride was checked."], "members": [{"member": "cell 1, site 146", "r²SCAN": 0.0}, {"member": "cell 3, site 105", "r²SCAN": 0.0}]}, {"quantity": "the In 3d shift of the nearest metal to an H on metal at charge 0, with the hole, in eV", "methods_and_checks": ["Plane-wave PAW DFT in VASP 6.6.1, with the potentials In_d, Ga_d_GW, Zn, O and H, at 450 eV, in a periodic amorphous cell of about 72 metal atoms, made self-consistent at the one k-point (¼, ¼, ¼). Each run begins with a rough one in PBEsol, which in a charged cell gives a BRMIX warning, as it starts from neutral atoms. Every run is a single point at a structure that r²SCAN relaxed in our DFT code, in a cell that a learned potential had quenched. A defect's structure is a minimum from a search about one site. It needn't be the lowest there, nor its charge the stable one. The cell has one defect for about 100 O, and a uniform background cancels any charge. Its O are matched to the perfect film's by the least movement, which also names any vacant site, and a distance from the defect is from the nearest of that site and its H. r²SCAN and LAK are meta-GGAs, and HSE06 is a screened hybrid. A shift is a core electron's binding energy, as XPS sees it, less its element's mean in the perfect cell. An initial-state shift has no hole, and is that of the depth of r²SCAN's 1s level, for the metals too. A shift with the hole comes from the cost in total energy of taking an electron from one atom's O 1s, In 3d, Ga 2p or Zn 2p shell and out of the cell, while the valence electrons relax, without spin, and the atoms and the other core electrons are held. That cost less the 1s level's depth is set against its mean over eight O, or two atoms of that metal, drawn at random from the perfect cell, and the difference is added to the initial-state shift. A defect's cell is aligned with the perfect one on the levels of the half of the atoms that lie furthest from the defect. The atoms described are any hydroxyl's O, the nearest metal to any H on metal and, where electrons are trapped, the nearby metal or pair of metals whose spheres gain most s electrons in r²SCAN. Beside an H, those must also match the metals that hold the electrons in our DFT code. If that leaves no O or no metal, the most changed one is added, which is that within 4 Å whose 1s level the defect moves most, up or down. In, Ga and Zn count as bonded to O within 2.65, 2.35 and 2.5 Å, and to H within 2.45, 2.2 and 2.25, and H to O within 1.3. An initial-state shift can have the wrong sign beside a defect: in our first 450 or so defects, r²SCAN's hole added 0.4 to 1.0 eV at a hydroxyl, and took 0.3 to 1.0 eV from a metal with trapped electrons, 0.2 ± 0.1 from a hydride's metal and 0.1 ± 0.2 from an O beside a vacancy. Beside a charged defect that was alone, with no free carriers, the shifts would be roughly 0.2 eV higher for each positive charge and lower for each negative one, which can be 100% of them, and that isn't added. The few drawn atoms leave the zero of the shifts with a hole unsure by about 0.04 eV, or 8% of a shift of 0.5 eV. In five defects' cells, a cutoff of 600 eV or four k-points moved r²SCAN's shifts by at most 0.01 eV, or 2% of their mean size. Between gases, such shifts were within about 5% of those of PySCF with all electrons, though each metal had only two or three gases. No larger cell was tried, and no second code has repeated a film. Against hydroxyls' measured O 1s shifts in eight crystalline hydroxides and oxyhydroxides, r²SCAN's were 14% (0.16 eV) off on average, mostly too small, which passes our bar of 25%. LAK's and HSE06's were 12% off. In amorphous InGaZnO₄, ZnGa₂O₄ and ZnAl₂O₄, seven separations of O 1s from a metal's line, less the same in that metal's own oxide, were 92% (0.23 eV) off in r²SCAN, which misses that bar, though the sources themselves scatter by 0.1 to 0.3 eV. The shifts of metal–metal bonds in GaSe and InSe had the right sign and were 33% too small, but are too few for a test. No shift at a vacancy or a hydride was checked."], "members": [{"member": "cell 1, site 146, In 44 (4 O and 1 H)", "r²SCAN": -0.38, "LAK": -0.44, "HSE06": -0.4}, {"member": "cell 3, site 105, In 44 (4 O and 1 H)", "r²SCAN": -0.43, "LAK": -0.49, "HSE06": -0.46}], "agreement": {"margin": 0.05, "all methods": {"on_each_member's_sign": {"agree": 2, "disagree": 0}, "on_each_pair's_order": {"agree": 0, "disagree": 0, "too_close_to_tell": 1}}, "LAK against r²SCAN": {"on_each_member's_sign": {"agree": 2, "disagree": 0}, "on_each_pair's_order": {"agree": 0, "disagree": 0, "too_close_to_tell": 1}, "mean_difference": -0.06, "mean_absolute_difference_as_percent_of_the_mean_size": 14.8, "mean_absolute_difference_in_changes_between_members_as_percent_of_their_mean_size": null}, "HSE06 against r²SCAN": {"on_each_member's_sign": {"agree": 2, "disagree": 0}, "on_each_pair's_order": {"agree": 0, "disagree": 0, "too_close_to_tell": 1}, "mean_difference": -0.025, "mean_absolute_difference_as_percent_of_the_mean_size": 6.2, "mean_absolute_difference_in_changes_between_members_as_percent_of_their_mean_size": null}}}, {"quantity": "the O 1s shift of a hydroxyl's O at charge 0, with the hole, in eV", "methods_and_checks": ["Plane-wave PAW DFT in VASP 6.6.1, with the potentials In_d, Ga_d_GW, Zn, O and H, at 450 eV, in a periodic amorphous cell of about 72 metal atoms, made self-consistent at the one k-point (¼, ¼, ¼). Each run begins with a rough one in PBEsol, which in a charged cell gives a BRMIX warning, as it starts from neutral atoms. Every run is a single point at a structure that r²SCAN relaxed in our DFT code, in a cell that a learned potential had quenched. A defect's structure is a minimum from a search about one site. It needn't be the lowest there, nor its charge the stable one. The cell has one defect for about 100 O, and a uniform background cancels any charge. Its O are matched to the perfect film's by the least movement, which also names any vacant site, and a distance from the defect is from the nearest of that site and its H. r²SCAN and LAK are meta-GGAs, and HSE06 is a screened hybrid. A shift is a core electron's binding energy, as XPS sees it, less its element's mean in the perfect cell. An initial-state shift has no hole, and is that of the depth of r²SCAN's 1s level, for the metals too. A shift with the hole comes from the cost in total energy of taking an electron from one atom's O 1s, In 3d, Ga 2p or Zn 2p shell and out of the cell, while the valence electrons relax, without spin, and the atoms and the other core electrons are held. That cost less the 1s level's depth is set against its mean over eight O, or two atoms of that metal, drawn at random from the perfect cell, and the difference is added to the initial-state shift. A defect's cell is aligned with the perfect one on the levels of the half of the atoms that lie furthest from the defect. The atoms described are any hydroxyl's O, the nearest metal to any H on metal and, where electrons are trapped, the nearby metal or pair of metals whose spheres gain most s electrons in r²SCAN. Beside an H, those must also match the metals that hold the electrons in our DFT code. If that leaves no O or no metal, the most changed one is added, which is that within 4 Å whose 1s level the defect moves most, up or down. In, Ga and Zn count as bonded to O within 2.65, 2.35 and 2.5 Å, and to H within 2.45, 2.2 and 2.25, and H to O within 1.3. An initial-state shift can have the wrong sign beside a defect: in our first 450 or so defects, r²SCAN's hole added 0.4 to 1.0 eV at a hydroxyl, and took 0.3 to 1.0 eV from a metal with trapped electrons, 0.2 ± 0.1 from a hydride's metal and 0.1 ± 0.2 from an O beside a vacancy. Beside a charged defect that was alone, with no free carriers, the shifts would be roughly 0.2 eV higher for each positive charge and lower for each negative one, which can be 100% of them, and that isn't added. The few drawn atoms leave the zero of the shifts with a hole unsure by about 0.04 eV, or 8% of a shift of 0.5 eV. In five defects' cells, a cutoff of 600 eV or four k-points moved r²SCAN's shifts by at most 0.01 eV, or 2% of their mean size. Between gases, such shifts were within about 5% of those of PySCF with all electrons, though each metal had only two or three gases. No larger cell was tried, and no second code has repeated a film. Against hydroxyls' measured O 1s shifts in eight crystalline hydroxides and oxyhydroxides, r²SCAN's were 14% (0.16 eV) off on average, mostly too small, which passes our bar of 25%. LAK's and HSE06's were 12% off. In amorphous InGaZnO₄, ZnGa₂O₄ and ZnAl₂O₄, seven separations of O 1s from a metal's line, less the same in that metal's own oxide, were 92% (0.23 eV) off in r²SCAN, which misses that bar, though the sources themselves scatter by 0.1 to 0.3 eV. The shifts of metal–metal bonds in GaSe and InSe had the right sign and were 33% too small, but are too few for a test. No shift at a vacancy or a hydride was checked."], "members": [{"member": "cell 1, site 146, O 146 (In3)", "r²SCAN": 2.33, "LAK": 2.47, "HSE06": 2.36}, {"member": "cell 3, site 105, O 105 (In2Zn)", "r²SCAN": 1.08, "LAK": 1.16, "HSE06": 1.08}], "agreement": {"margin": 0.05, "all methods": {"on_each_member's_sign": {"agree": 2, "disagree": 0}, "on_each_pair's_order": {"agree": 1, "disagree": 0}}, "LAK against r²SCAN": {"on_each_member's_sign": {"agree": 2, "disagree": 0}, "on_each_pair's_order": {"agree": 1, "disagree": 0}, "mean_difference": 0.11, "mean_absolute_difference_as_percent_of_the_mean_size": 6.5, "mean_absolute_difference_in_changes_between_members_as_percent_of_their_mean_size": 4.8}, "HSE06 against r²SCAN": {"on_each_member's_sign": {"agree": 2, "disagree": 0}, "on_each_pair's_order": {"agree": 1, "disagree": 0}, "mean_difference": 0.015, "mean_absolute_difference_as_percent_of_the_mean_size": 0.9, "mean_absolute_difference_in_changes_between_members_as_percent_of_their_mean_size": 2.4}}}]}